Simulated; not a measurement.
{"formula": "CaTi2Ir3", "space_group": "P4/mmm", "property": "Bader charges", "method": {"name": "r²SCAN, with Bader's analysis of the density", "program": "our DFT code", "known_error": "In our tests on over 100 crystals, our DFT code's and VASP's mean charges of an element differed by 0.01 e in the median, and by about 0.3 e at most, in perchlorates, where our DFT code's match a calculation with all the electrons."}, "notes": ["Sites are numbered by element in the order of the structure's list, and are given only where an element's atoms differ by 0.05 e or more.", "A Bader charge is not an oxidation state: in a salt it's usually smaller, and in an alloy it also counts how the atoms share the space.", "Our own script averages the atoms' charges, and gives any maximum of the density on a bond between two like atoms of a non-metal or metalloid to those atoms.", "Electrons between the atoms, as in an electride, count as an atom's unless the density has a maximum there.", "The values leave out spin–orbit coupling."], "structure": {"cell": {"a": 3.055, "c": 10.632}, "sites": [["Ca", "1a", 0, 0, 0], ["Ti", "2g", 0, 0, 0.3421], ["Ir", "1d", 0.5, 0.5, 0.5], ["Ir", "2h", 0.5, 0.5, 0.2115]], "relaxed_in": "r²SCAN", "starting_structure": "a calculated one from the Alexandria database"}, "values": {"mean_charges_e": {"Ca": 1.3, "Ti": 1.6, "Ir": -1.5}, "charges_of_unlike_sites_e": {"Ir1": -1.42, "Ir2": -1.54}, "mean_basin_volumes_Å3": {"Ca": 12.7, "Ti": 8.6, "Ir": 23.2}}, "ground_state": {"method": "r²SCAN", "program": "our DFT code", "energy_above_hull_meV_per_atom": 0, "magnetic_order": "none"}, "run_times": {"this_property": ["Our DFT code, r²SCAN single point with Bader charges (6 atoms, 864 k-points): 15 s on 4 vCPUs (AMD EPYC)."]}}